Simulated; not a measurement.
{"formula": "AuGaS2", "space_group": "Cc", "property": "point defect", "of": {"defect": "Ga on S's site", "site": ["S", "4a", 0.1691, 0.38, 0.1793]}, "method": {"name": "r²SCAN supercell at one k-point, searched from several starting structures in PBEsol, corrected for its size, and set against HSE06's band edges", "program": "VASP 6.6.1, with our DFT code for the band edges and the permittivity, and pydefect 0.10.1 for the correction"}, "notes": ["The remaining notes are on the crystal's structure and ground state.", "The gap in r²SCAN is typically 20 to 30% too narrow, by our tests.", "With spin–orbit coupling a gap in r²SCAN is usually too narrow, so it needn't be nearer the real one than the gap without."], "caution": "Some of these results are doubtful; see the notes after them.", "values": {"host_band_gap_eV": 2.15, "stable_charges": [1, 0, -1, -2, -3], "further_charges_may_be_stable": true, "transition_levels": [{"charges": "+1/0", "above_valence_band_eV": 0.74, "below_conduction_band_eV": 1.41}, {"charges": "0/-1", "above_valence_band_eV": 0.97, "below_conduction_band_eV": 1.18}, {"charges": "-1/-2", "above_valence_band_eV": 1.93, "below_conduction_band_eV": 0.22}, {"charges": "-2/-3", "above_valence_band_eV": 1.97, "below_conduction_band_eV": 0.17}], "formation_energy_with_fermi_level_at_valence_band_top_eV": {"+3": 3.55, "+2": 3.22, "+1": 3.11, "0": 3.85, "-1": 4.81, "-2": 6.74, "-3": 8.71}, "formation_energy_with_fermi_level_in_mid_gap_eV": 3.74, "growth_for_these_energies": {"favours_the_defect": "most", "chemical_potentials_from_elements_at_0_K_eV": {"Ga": -1.53, "S": -0.34}, "in_equilibrium_with": ["the phases into which the crystal would decompose, in its place", "elemental Au", "solid Au₂S from the Materials Project", "solid Ga₂S₃ from the Materials Project"]}, "opposite_growth": {"chemical_potentials_from_elements_at_0_K_eV": {"Ga": -1.78, "S": -0.17}, "in_equilibrium_with": ["the phases into which the crystal would decompose, in its place", "solid Au₂S from the Materials Project", "solid Ga₂S₃ from the Materials Project", "solid AuS from our own calculations"], "adds_to_formation_energy_eV": 0.42}, "unpaired_electrons": {"+1": 0, "0": 1, "-1": 0, "-2": 1, "-3": 0}, "capture_of_a_carrier": {"charge_before": 0, "captures": "electron", "zero_phonon_line_eV": 1.18, "relaxation_energy_eV": 0.48, "mean_phonon_energy_meV": 15, "huang_rhys_factor": 31.2, "classical_barrier_to_nonradiative_capture_eV": 0.25, "emission_peak_if_radiative_eV": 0.7, "emission_width_at_300_K_eV": 0.38}}, "structure": {"cell": {"a": 8.648, "b": 8.611, "c": 6.265, "beta": 131.18}, "sites": [["Au", "4a", 0, 0.0125, 0], ["Ga", "4a", 0.0865, 0.3797, 0.4597], ["S", "4a", 0.1691, 0.38, 0.1793], ["S", "4a", 0.2568, 0.1706, 0.7707]], "relaxed_in": "r²SCAN", "starting_structure": "a calculated one from the Alexandria database"}, "ground_state": {"method": "r²SCAN", "program": "our DFT code", "energy_above_hull_meV_per_atom": 34, "magnetic_order": "none"}, "notes_on_the_results": {"notes": ["Charges from +3 to −3 were calculated, in a supercell of 48 atoms whose images lie 10.6 Å apart. There, at one mean-value k-point, away from Γ, VASP relaxed 26 defect structures with PBEsol, and then, with r²SCAN, the best at each charge that the defect held. A relaxation stops, often at its first step in the second functional, once it is predicted to gain under 4 meV more in the first or 8 meV in the second, and that gain is counted. One that runs out of steps may have up to 50 meV left. The size correction (after Kumagai and Oba) uses a static permittivity of 8.5 to 10.8 by axis. Of two sites it is on the one that is lowest at a charge of −3, by 0.36 eV in PBEsol. Its other charges were started only there, and on another site its levels may differ.", "Aligned by the mean electrostatic potential, HSE06's valence-band top lies 0.33 eV below r²SCAN's, and its conduction-band bottom 0.09 eV above r²SCAN's, whose gap is 1.72 eV with the supercell's settings. These values leave out spin–orbit coupling, which narrows the ground state's gap by 0.15 eV. Unless it is said below, a deep level stays put while those edges move, so its depth changes by that edge's shift.", "At a charge of −3, it has 2 Au at 2.43 Å and 2 Ga at 2.45 Å, where S had 2 Ga at 2.29 to 2.32 Å and 1 Au at 2.35 Å, and lies 0.7 Å off the site. At a charge of −2, with one unpaired electron and 60% of the atoms' spin on three Ga, one Au and one S, it has 2 Au at 2.42 to 2.46 Å and 2 Ga at 2.54 to 2.73 Å, where S had 2 Ga at 2.29 to 2.32 Å and 1 Au at 2.35 Å, and lies 1.0 Å off the site. At a charge of −1, it has 2 Au at 2.44 to 2.50 Å, 1 Ga at 2.66 Å and 1 S at 2.94 Å, where S had 2 Ga at 2.29 to 2.32 Å and 1 Au at 2.35 Å (of which 1 Ga is now 3.04 Å away), and lies 1.2 Å off the site, and one Ga atom has moved 0.7 Å off its site. At a charge of 0, with one unpaired electron and 41% of the atoms' spin on two Ga, it has 2 Au at 2.44 to 2.53 Å, 1 Ga at 2.61 Å and 1 S at 2.89 Å, where S had 2 Ga at 2.29 to 2.32 Å and 1 Au at 2.35 Å (of which 1 Ga is now 3.24 Å away), and lies 1.1 Å off the site. At a charge of +1, it has 2 Au at 2.42 to 2.53 Å, 1 Ga at 2.68 Å and 1 S at 2.72 Å, where S had 2 Ga at 2.29 to 2.32 Å and 1 Au at 2.35 Å (of which 1 Ga is now 3.27 Å away), and lies 1.0 Å off the site.", "At a charge of +3 it or the atoms near it can rearrange, but the best such structure that was found misses being stable by 0.44 eV where it comes nearest: it has 1 S at 2.41 Å and 2 Au at 2.44 to 2.52 Å, where S had 2 Ga at 2.29 to 2.32 Å and 1 Au at 2.35 Å (of which 2 Ga are now 3.67 to 4.03 Å away), and lies 1.5 Å off the site, and one Ga atom has moved 0.7 Å away from the defect's site.", "These energies put the crystal 34 meV per atom above its competing phases of other formulas, so it is taken as level with them, which narrows the chemical potentials' range or fixes them.", "At a charge of 0 the defect can capture an electron from the conduction-band bottom, which frees 1.18 eV. The atoms then move, by 10.6 amu^½ Å in mass-weighted distance, and give 0.48 eV to phonons, so the emission peaks at 0.70 eV. Of that relaxation, 0.06 eV is the correction for the cell's size, mostly for the ions' polarisation beyond it. The motion and its forces are only those within the cell. By the forces that set off that motion, the phonons' mean energy is 15 meV, and so the Huang–Rhys factor is 31. That makes the band 0.20 eV wide at half its height in the cold, and 0.38 eV at 300 K. The two states' parabolas cross 0.25 eV up, which is the classical barrier to capture without light. Any error in HSE06's gap passes into these energies. Stiff modes rule the phonons' mean energy, so the Huang–Rhys factor is a lower bound. In our tests in GaN, this method's emission peaks were 0.15 to 0.9 eV too low.", "That near the conduction-band bottom, and at so high a charge, (−1/−2) and (−2/−3) may not lie in the gap at all, given the error of the correction for the cell's size.", "These further numbers aren't settled. At a charge of −2 the search for a trapped hole found one that is bound by 2.00 eV, but only 22% of it lies on its leading atom.", "A separate search, for the crystal's doping limits, found this defect lower, with a formation energy at the valence-band top of 4.48 eV at a charge of −1, though perhaps on another site. So a stable charge or a level may be missing or wrong here.", "The size correction reaches 1.6 eV, so the energy at a charge of −3 is less sure. The charges 0 and −2 are stable by 0.11 eV at most, which is within this method's error, so they may not all be stable. Only the nearest neighbours are listed, so longer bonds may be left out.", "The remaining notes are on the crystal's structure and ground state.", "Learned potentials relaxed some other structures of this formula and put them higher, and DFT didn't calculate them, so one may still be lower."], "on_the_method": {"known_error": "This sort of defect wasn't checked systematically, but donors' levels deeper than 0.1 eV were 0.4 eV from measured ones on average, and anion vacancies' 0.6 eV; formation energies were 0.5 eV off for Schottky and Frenkel pairs, nearly all in halides, and a like calculation of neutral oxygen vacancies was 0.8 eV off."}}, "run_times": {"this_property": ["Our DFT code, r²SCAN single point (8 atoms, 60 k-points): 22 s on 4 vCPUs (Intel Xeon).", "Our DFT code, HSE06 single point with band energies (8 atoms, 60 k-points, bands at 4 k-points): 75 s on 16 vCPUs (Intel Xeon).", "Our DFT code, r²SCAN single point with band energies (8 atoms, 5×5×5 k-mesh, bands at 4 k-points): 6 s on 4 vCPUs (AMD EPYC).", "Our DFT code, r²SCAN DFPT Γ-point phonons, permittivity and Born charges with their ground state (8 atoms, 100 k-points, further k-points of its own for the field's response): 90 s on 16 vCPUs (Intel Xeon).", "pydefect, finite-size charge corrections, 34 runs: 2 to 3 s each on 4 vCPUs, summing to 71 s.", "Its runs, timed or not, include those on the perfect crystal, and any on an element, but not those behind its hull of competing phases."]}}